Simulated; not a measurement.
{"formula": "ScAgAlSn", "space_group": "Pmmm", "property": "relaxed structure and formation energy", "method": {"name": "r²SCAN", "program": "dft", "known_error": "On alloys and other crystals with few anions or none in our tests, it missed measured formation enthalpies by 0.05 eV per atom and volumes by 1.5% on average. Its competing phases and elements may have used any of our builds. Put on one zero, their energies agreed within 0.13 meV per atom in nine of ten, but about one magnetic run in fifty ended in another state."}, "notes": ["A learned potential took the relaxation's first steps, and DFT finished it. No distortion of lower symmetry was looked for, except any that an order of spins or orbitals brings, so the crystal may be unstable against one.", "The values with spin–orbit coupling rest on a further run, with no atom moved. All the others leave it out.", "The hull is built from a list of measured and predicted phases of these elements, in the same method. Most of those were relaxed by a learned potential and then loosely by DFT, which in a few left the potential's cell as it was.", "In our tests the cohesive energies of 22 transition metals missed by 0.4 eV per atom on average, and a compound carries its elements' errors in proportion.", "The states at the Fermi level are averaged over about 0.1 eV.", "The formation energy is relative to hcp Sc (ferromagnetic in r²SCAN, unlike the real metal; the moments lower that metal by about 40 meV per Sc atom), fcc Ag, fcc Al and grey Sn.", "Our list of phases has no other structure of this formula, so none was compared.", "r²SCAN puts grey tin, the reference for Sn, about 0.1 eV per atom too far below white tin, the metal (against the real difference in Mehl et al., arXiv:2010.07168). So a metal's formation energy can be about 0.1 eV too high for each Sn atom, as our fit to measured intermetallics also finds, with a wide scatter. That changes its energy above the hull only where elemental Sn is a competing phase."], "values": {"formation_energy_eV_per_atom": -0.354, "energy_above_hull_meV_per_atom": 59, "cohesive_energy_eV_per_atom": 3.79, "band_gap_eV": 0.0, "states_at_fermi_level_per_eV_per_atom": 0.31, "unenhanced_sommerfeld_coefficient_mJ_per_K2_per_mol_of_atoms": 0.72, "density_g_per_cm3": 6.39, "volume_Å3_per_atom": 19.39, "magnetic_order": "none", "formation_energy_with_spin_orbit_eV_per_atom": -0.354, "band_gap_with_spin_orbit_eV": 0.0, "states_at_fermi_level_with_spin_orbit_per_eV_per_atom": 0.31, "dimensions_of_bonding": 3, "is_polar": false, "nearest_neighbours_Å": {"Ag–Al": 2.98, "Sc–Sn": 2.98}, "neighbours": {"Sc": "4 Sn at 2.98 Å, 4 Al at 3.03 Å and 4 Ag at 3.04 Å [cuboctahedron]", "Ag": "4 Al at 2.98 Å, 4 Sn at 3.03 Å and 4 Sc at 3.04 Å [cuboctahedron]", "Al": "4 Ag at 2.98 Å, 4 Sc at 3.03 Å and 4 Sn at 3.04 Å [cuboctahedron]", "Sn": "4 Sc at 2.98 Å, 4 Ag at 3.03 Å and 4 Al at 3.04 Å [cuboctahedron]"}, "lowest_mixture_of_other_formulas": [{"formula": "ScAgSn", "space_group": "P6_3mc", "share_of_atoms": 0.519, "formation_energy_eV_per_atom": -0.499, "structure_is_by_analogy": true}, {"formula": "ScAl3", "space_group": "Pm-3m", "share_of_atoms": 0.308, "formation_energy_eV_per_atom": -0.481, "structure_is_from": "the Materials Project"}, {"formula": "Ag4Al", "space_group": "P2_13", "share_of_atoms": 0.096, "formation_energy_eV_per_atom": -0.062, "structure_is_by_analogy": true}, {"formula": "Sn", "share_of_atoms": 0.077}], "energy_above_that_mixture_meV_per_atom": 59}, "structure": {"cell": {"a": 4.2, "b": 4.224, "c": 4.373}, "sites": [["Sc", "1a", 0, 0, 0], ["Ag", "1g", 0, 0.5, 0.5], ["Al", "1d", 0.5, 0, 0.5], ["Sn", "1f", 0.5, 0.5, 0]], "relaxed_in": "r²SCAN", "before_relaxation": {"source": "a calculated one from the Alexandria database", "space_group": "Pmmm", "cell": {"a": 4.218, "b": 4.228, "c": 4.426}, "sites": [["Sc", "1a", 0, 0, 0], ["Ag", "1g", 0, 0.5, 0.5], ["Al", "1d", 0.5, 0, 0.5], ["Sn", "1f", 0.5, 0.5, 0]]}}, "notes_on_the_results": {"notes": ["The ScAgSn in the mixture lies 9 meV per atom below a measured form, which is in space group Ima2 (COD 4307155).", "No lower state came from starting with parallel or opposed spins."]}, "run_times": {"relaxation_and_ground_state": ["The learned potential PET-MAD, first guess at the structure, which DFT may not use (4 atoms): 10 s on 4 vCPUs (Intel Xeon).", "r²SCAN single point, 11 runs: from 5 s (4 atoms, 392 k-points, light settings) to 20 s (8 atoms, 216 k-points, spin-polarised, light settings) on 4 vCPUs (Intel Xeon), summing to 2.1 min.", "r²SCAN relaxation (4 atoms, 490 k-points, 5 steps): 25 s on 4 vCPUs (Intel Xeon).", "r²SCAN relaxation (4 atoms, 2,662 k-points, 5 steps): 9 s on 16 vCPUs (AMD EPYC).", "r²SCAN single point with band energies (4 atoms, 588 k-points, bands at 452 k-points): 24 s on 4 vCPUs (Intel Xeon).", "r²SCAN single point with density of states (4 atoms, 2,000 k-points): 40 s on 4 vCPUs (Intel Xeon).", "r²SCAN+SOC single point with density of states (4 atoms, 2,000 k-points): 12 s on 16 vCPUs (AMD EPYC).", "Together these used 21 vCPU-minutes."]}}